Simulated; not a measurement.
{"formula": "Ba3UZr2O9", "space_group": "P-3m1", "property": "effective masses", "method": {"name": "r²SCAN+U without spin–orbit coupling or phonons, as the bare bands' conductivity masses, averaged over each edge's carriers at 300 K", "program": "The DFT code and BoltzTraP2 26.3.1"}, "notes": ["A carrier's mass is the harmonic mean over directions.", "The distance to the next band is the least at one k-point, among the states within 0.1 eV of the edge.", "A density-of-states mass is that of one band with both spins which would hold as many carriers.", "The moments are held in their order, which a real crystal may have lost at 300 K. Another order, even of nearly the same energy, can halve or double a heavy mass.", "Values are capped at 50 mₑ. A heavier mass is only rough, and the interpolation's noise can make it far too light.", "These masses can depend strongly on the U, and with the same U two codes differed by a quarter in one of our tests. Real carriers in such a crystal may hop as small polarons, which are left out.", "In reality an actinide's 5f bands are much changed by spin–orbit coupling and by correlation, which are left out, so the figures for any edge that is made of them are only a rough guide.", "The remaining notes are on the crystal's structure and ground state.", "The ground state's moments on uranium are the spins alone, without the orbital moments that spin–orbit coupling brings. The real moments on uranium, and their order, may be quite different, or they may vanish.", "In our tests on UO₂, CeO₂ and CeF₃, the gap in r²SCAN+U was about 1 to 3 eV too narrow (against the measured gaps in Chen and Kaltsoyannis, J. Phys. Chem. C 126, 11426, 2022; Lukens et al., Chemical Science, 2023; and Itoh et al., Journal of Luminescence, 2009).", "With spin–orbit coupling a gap in r²SCAN+U is usually too narrow, so it needn't be nearer the real one than the gap without.", "r²SCAN+U can choose the wrong magnetic order, or give one to a crystal that really has none."], "caution": "Some of these results are doubtful; see the notes after them.", "structure": {"cell": {"a": 6.05, "c": 7.478}, "sites": [["Ba", "1a", 0, 0, 0], ["Ba", "2d", "1/3", "2/3", 0.3236], ["U", "1b", 0, 0, 0.5], ["Zr", "2d", "1/3", "2/3", 0.8395], ["O", "3e", 0.5, 0, 0], ["O", "6i", 0.1712, 0.8288, 0.6776]], "relaxed_in": "r²SCAN+U (U = 1 eV on uranium)", "starting_structure": "a calculated one from the Alexandria database"}, "values": {"electron_mass_mₑ": 0.76, "electron_masses_by_direction_mₑ": {"in the ab plane": 0.69, "along c": 0.96}, "electron_density_of_states_mass_mₑ": 0.9, "effective_density_of_conduction_states_at_300_K_per_cm3": 2.1e+19, "conduction_bottom_at": "Γ", "distance_to_the_next_conduction_band_of_its_spin_eV": 0.0, "distance_to_the_conduction_bottom_of_the_other_spin_eV": 0.11, "hole_mass_mₑ": 4.5, "hole_masses_by_direction_mₑ": {"in the ab plane": 3.0, "along c": "over 50"}, "hole_density_of_states_mass_mₑ": 3.1, "effective_density_of_valence_states_at_300_K_per_cm3": 1.4e+20, "valence_top_at": "Γ", "distance_to_the_next_valence_band_of_its_spin_eV": 0.39, "distance_to_the_valence_top_of_the_other_spin_eV": "over 3"}, "ground_state": {"method": "r²SCAN+U", "program": "dft", "energy_above_hull_meV_per_atom": 20, "magnetic_order": "ferromagnetic", "kind_of_order_is_decided_in_this_method": false}, "notes_on_the_results": {"notes": ["Two bands of one spin meet at the conduction bottom, to within 5 meV.", "Holes, whose edge lies at Γ: 3.01 mₑ in the ab plane and 160 along c, with a harmonic mean of 4.48. Their density-of-states mass, that of one band with both spins which would hold as many carriers as all their valleys do, is 3.14 mₑ. At the edge's own wavevector, the next band of its spin lies 0.47 eV lower. Among the states within 0.1 eV of the edge, that vertical distance falls to about 0.39 eV. The other spin's edge lies about 3.05 eV lower.", "The gap of these bands, 1.05 eV, is well under HSE06's, 1.78, so their edges may be other states than the real ones, or have other shapes.", "The remaining notes are on the crystal's structure and ground state.", "The magnetic order is undecided, since the lowest states are too close to rank with confidence.", "The gap depends on the order: in r²SCAN+U and on the same k-points, another state, with opposed spins and no net moment, has a gap that is 0.06 eV wider."], "on_the_method": {"known_error": "We have no test on magnets or on bands as narrow as its holes', whose masses depend strongly on the functional and the U, and whose real carriers often hop as small polarons."}}, "run_times": {"this_property": ["r²SCAN+U single point with band energies, 6 runs (15 atoms, 144 k-points, spin-polarised): from 34 s (bands at 38 k-points) to 93 s (bands at 320 k-points) on 16 vCPUs (Intel Xeon), summing to 6.4 min.", "BoltzTraP2, band interpolation and Boltzmann transport (15 atoms, 8 bands, 536 irreducible k-points): 18 s on 4 vCPUs (AMD EPYC).", "Together these used 1.7 vCPU-hours."]}}